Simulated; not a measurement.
{"series": "Ions by the loss of H from M(NtBu)H3, in the gas", "what_changes": "the central atom, M", "about": "These values are gathered from the members' own records, and the series may have further members that aren't given here. A pair of members is compared in the methods that have both. The methods disagree on it if two put it in opposite orders, each by more than any stated margin, and it's otherwise too close to tell if one is within that margin. Signs are counted likewise. A percentage is null where the mean size is within the margin. Agreement between methods doesn't show that they're right.", "quantities": [{"quantity": "the threshold at 0 K of dissociative attachment, with the electron on what is lost, in eV", "methods_and_checks": ["A threshold is the least energy that an electron has to bring for the parts at rest, with no barrier or resonance calculated, and a negative one means that the step gives out energy. Single points in PySCF, in a triple-zeta basis with diffuse functions (quadruple zeta for CCSD(T)), on ωB97X-D3(BJ) structures, with a shared spin–orbit shift and, unless the value is vertical, zero-point energy. A member may never have been made. Each ion has the lowest form that any start reached. Other isomers weren't searched for, and may lie lower. Thresholds of attachment aren't checked against measurements."], "members": [{"member": "e⁻ + V(NtBu)H3 → V(NtBu)H2 + H⁻", "note": "The double hybrid lies 0.74 eV outside the other functionals' range for this value. Either side may be wrong, as where one determinant describes a species badly. In the reference determinant of B2GP-PLYP-D3(BJ), V(NtBu)H2 is a mixture of spins (⟨S²⟩ is 1.08, against 0.75 for a pure doublet), which makes B2GP-PLYP-D3(BJ) less sure.", "ωB97M-V": 1.45, "PBE0-D3(BJ)": 1.56, "r²SCAN-D4": 1.74, "B2GP-PLYP-D3(BJ)": 2.48, "CCSD(T)": 1.8}, {"member": "e⁻ + Nb(NtBu)H3 → Nb(NtBu)H2 + H⁻", "ωB97M-V": 2.26, "PBE0-D3(BJ)": 2.33, "r²SCAN-D4": 2.3, "B2GP-PLYP-D3(BJ)": 2.52, "CCSD(T)": 2.36}, {"member": "e⁻ + Ta(NtBu)H3 → Ta(NtBu)H2 + H⁻", "ωB97M-V": 2.65, "PBE0-D3(BJ)": 2.71, "r²SCAN-D4": 2.65, "B2GP-PLYP-D3(BJ)": 2.88, "CCSD(T)": 2.71}], "agreement": {"margin": 0.05, "all methods": {"on_each_member's_sign": {"agree": 3, "disagree": 0}, "on_each_pair's_order": {"agree": 2, "disagree": 0, "too_close_to_tell": 1}}, "PBE0-D3(BJ) against ωB97M-V": {"on_each_member's_sign": {"agree": 3, "disagree": 0}, "on_each_pair's_order": {"agree": 3, "disagree": 0}, "mean_difference": 0.08, "mean_absolute_difference_as_percent_of_the_mean_size": 3.8, "mean_absolute_difference_in_changes_between_members_as_percent_of_their_mean_size": 4.2}, "r²SCAN-D4 against ωB97M-V": {"on_each_member's_sign": {"agree": 3, "disagree": 0}, "on_each_pair's_order": {"agree": 3, "disagree": 0}, "mean_difference": 0.11, "mean_absolute_difference_as_percent_of_the_mean_size": 5.2, "mean_absolute_difference_in_changes_between_members_as_percent_of_their_mean_size": 24.2}, "B2GP-PLYP-D3(BJ) against ωB97M-V": {"on_each_member's_sign": {"agree": 3, "disagree": 0}, "on_each_pair's_order": {"agree": 2, "disagree": 0, "too_close_to_tell": 1}, "mean_difference": 0.507, "mean_absolute_difference_as_percent_of_the_mean_size": 23.9, "mean_absolute_difference_in_changes_between_members_as_percent_of_their_mean_size": 66.7}, "CCSD(T) against ωB97M-V": {"on_each_member's_sign": {"agree": 3, "disagree": 0}, "on_each_pair's_order": {"agree": 3, "disagree": 0}, "mean_difference": 0.17, "mean_absolute_difference_as_percent_of_the_mean_size": 8.0, "mean_absolute_difference_in_changes_between_members_as_percent_of_their_mean_size": 24.2}}}, {"quantity": "the threshold at 0 K of dissociative ionisation, in eV", "methods_and_checks": ["A threshold is the least energy that an electron has to bring for the parts at rest, with no barrier or resonance calculated, and a negative one means that the step gives out energy. Single points in PySCF, in a triple-zeta basis with diffuse functions (quadruple zeta for CCSD(T)), on ωB97X-D3(BJ) structures, with a shared spin–orbit shift and, unless the value is vertical, zero-point energy. A member may never have been made. Each ion has the lowest form that any start reached. Other isomers weren't searched for, and may lie lower. The check that follows covers only the members that are marked as within it. On 16 measured thresholds of dissociative ionisation (of halomethanes, three hydrides and three carbonyls), ωB97M-V is off by a mean of 0.25 eV (2.1%), which passes the limit of 3% that was set beforehand, as do its trends."], "members": [{"member": "e⁻ + V(NtBu)H3 → V(NtBu)H2⁺ (rearranged) + H + 2 e⁻", "note": "V(NtBu)H2⁺ has 1 stretched or broken V–H bond (2.59 Å), 1 new V–C contact at a bonding distance (2.40 Å), 1 new V–H contact at a bonding distance (2.11 Å) and 1 new N–H contact at a bonding distance (1.02 Å). So this value isn't comparable with an intact ion's. ωB97M-V is 0.78 eV from CCSD(T) for this value, so the main value is unsure. CCSD(T) is unsure, since its triples move it by 1.00 eV for this value. Its own record has more doubts.", "ωB97M-V": 8.15, "PBE0-D3(BJ)": 8.05, "r²SCAN-D4": 8.67, "B2GP-PLYP-D3(BJ)": 9.22, "CCSD(T)": 8.92}, {"member": "e⁻ + Nb(NtBu)H3 → Nb(NtBu)H2⁺ (rearranged) + H + 2 e⁻", "note": "Nb(NtBu)H2⁺ has 1 new Nb–C contact at a bonding distance (2.51 Å), 1 new Nb–H contact at a bonding distance (2.14 Å) and 1 new N–H contact at a bonding distance (1.02 Å). So this value isn't comparable with an intact ion's. The methods disagree on the spin of Nb(NtBu)H2⁺: the singlet is lower in B2GP-PLYP-D3(BJ), by up to 0.32 eV. The relaxed Nb(NtBu)H2⁺ is taken as the triplet in every method. ωB97M-V is 0.39 eV from CCSD(T) for this value, so the main value is unsure.", "ωB97M-V": 9.89, "PBE0-D3(BJ)": 9.74, "r²SCAN-D4": 9.99, "B2GP-PLYP-D3(BJ)": 10.22, "CCSD(T)": 10.28}, {"member": "e⁻ + Ta(NtBu)H3 → Ta(NtBu)H2⁺ + H + 2 e⁻", "ωB97M-V": 10.41, "PBE0-D3(BJ)": 10.22, "r²SCAN-D4": 10.31, "B2GP-PLYP-D3(BJ)": 10.19, "CCSD(T)": 10.34}], "agreement": {"margin": 0.05, "all methods": {"on_each_member's_sign": {"agree": 3, "disagree": 0}, "on_each_pair's_order": {"agree": 2, "disagree": 0, "too_close_to_tell": 1}}, "PBE0-D3(BJ) against ωB97M-V": {"on_each_member's_sign": {"agree": 3, "disagree": 0}, "on_each_pair's_order": {"agree": 3, "disagree": 0}, "mean_difference": -0.147, "mean_absolute_difference_as_percent_of_the_mean_size": 1.5, "mean_absolute_difference_in_changes_between_members_as_percent_of_their_mean_size": 4.0}, "r²SCAN-D4 against ωB97M-V": {"on_each_member's_sign": {"agree": 3, "disagree": 0}, "on_each_pair's_order": {"agree": 3, "disagree": 0}, "mean_difference": 0.173, "mean_absolute_difference_as_percent_of_the_mean_size": 2.5, "mean_absolute_difference_in_changes_between_members_as_percent_of_their_mean_size": 27.4}, "B2GP-PLYP-D3(BJ) against ωB97M-V": {"on_each_member's_sign": {"agree": 3, "disagree": 0}, "on_each_pair's_order": {"agree": 2, "disagree": 0, "too_close_to_tell": 1}, "mean_difference": 0.393, "mean_absolute_difference_as_percent_of_the_mean_size": 5.7, "mean_absolute_difference_in_changes_between_members_as_percent_of_their_mean_size": 57.1}, "CCSD(T) against ωB97M-V": {"on_each_member's_sign": {"agree": 3, "disagree": 0}, "on_each_pair's_order": {"agree": 3, "disagree": 0}, "mean_difference": 0.363, "mean_absolute_difference_as_percent_of_the_mean_size": 4.3, "mean_absolute_difference_in_changes_between_members_as_percent_of_their_mean_size": 37.2}}}, {"quantity": "the threshold at 0 K of dissociative attachment, with the electron on what remains, in eV", "methods_and_checks": ["A threshold is the least energy that an electron has to bring for the parts at rest, with no barrier or resonance calculated, and a negative one means that the step gives out energy. Single points in PySCF, in a triple-zeta basis with diffuse functions (quadruple zeta for CCSD(T)), on ωB97X-D3(BJ) structures, with a shared spin–orbit shift and, unless the value is vertical, zero-point energy. A member may never have been made. Each ion has the lowest form that any start reached. Other isomers weren't searched for, and may lie lower. Thresholds of attachment aren't checked against measurements."], "members": [{"member": "e⁻ + V(NtBu)H3 → V(NtBu)H2⁻ + H", "note": "ωB97M-V is 0.51 eV from CCSD(T) for this value, so the main value is unsure. CCSD(T) is unsure, since its triples move it by 0.69 eV for this value.", "ωB97M-V": 0.54, "PBE0-D3(BJ)": 0.56, "r²SCAN-D4": 1.02, "B2GP-PLYP-D3(BJ)": 1.47, "CCSD(T)": 1.05}, {"member": "e⁻ + Nb(NtBu)H3 → Nb(NtBu)H2⁻ + H", "ωB97M-V": 1.88, "PBE0-D3(BJ)": 1.85, "r²SCAN-D4": 1.95, "B2GP-PLYP-D3(BJ)": 2.12, "CCSD(T)": 2.01}, {"member": "e⁻ + Ta(NtBu)H3 → Ta(NtBu)H2⁻ + H", "note": "The methods disagree on the spin of Ta(NtBu)H2⁻: the singlet is lower in B2GP-PLYP-D3(BJ), by up to 0.03 eV. The relaxed Ta(NtBu)H2⁻ is taken as the triplet in every method.", "ωB97M-V": 2.53, "PBE0-D3(BJ)": 2.45, "r²SCAN-D4": 2.49, "B2GP-PLYP-D3(BJ)": 2.7, "CCSD(T)": 2.59}], "agreement": {"margin": 0.05, "all methods": {"on_each_member's_sign": {"agree": 3, "disagree": 0}, "on_each_pair's_order": {"agree": 3, "disagree": 0}}, "PBE0-D3(BJ) against ωB97M-V": {"on_each_member's_sign": {"agree": 3, "disagree": 0}, "on_each_pair's_order": {"agree": 3, "disagree": 0}, "mean_difference": -0.03, "mean_absolute_difference_as_percent_of_the_mean_size": 2.6, "mean_absolute_difference_in_changes_between_members_as_percent_of_their_mean_size": 5.0}, "r²SCAN-D4 against ωB97M-V": {"on_each_member's_sign": {"agree": 3, "disagree": 0}, "on_each_pair's_order": {"agree": 3, "disagree": 0}, "mean_difference": 0.17, "mean_absolute_difference_as_percent_of_the_mean_size": 11.9, "mean_absolute_difference_in_changes_between_members_as_percent_of_their_mean_size": 26.1}, "B2GP-PLYP-D3(BJ) against ωB97M-V": {"on_each_member's_sign": {"agree": 3, "disagree": 0}, "on_each_pair's_order": {"agree": 3, "disagree": 0}, "mean_difference": 0.447, "mean_absolute_difference_as_percent_of_the_mean_size": 27.1, "mean_absolute_difference_in_changes_between_members_as_percent_of_their_mean_size": 38.2}, "CCSD(T) against ωB97M-V": {"on_each_member's_sign": {"agree": 3, "disagree": 0}, "on_each_pair's_order": {"agree": 3, "disagree": 0}, "mean_difference": 0.233, "mean_absolute_difference_as_percent_of_the_mean_size": 14.1, "mean_absolute_difference_in_changes_between_members_as_percent_of_their_mean_size": 22.6}}}]}